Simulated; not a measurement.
{"formula": "SrAg2RuF8", "space_group": "P2/m", "property": "relaxed structure and formation energy", "method": {"name": "r²SCAN", "program": "dft", "known_error": "On oxides and halides in our tests, it missed measured formation enthalpies by 0.07 eV per atom and volumes by 1% on average. Its competing phases and elements may have used one too. Put on one zero, their energies agreed within 0.13 meV per atom in nine of ten, but about one magnetic run in fifty ended in another state."}, "notes": ["The hull is built from a list of measured and predicted phases of these elements, in the same method. Most of those were relaxed by a learned potential and then loosely by DFT, which in a few left the potential's cell as it was.", "In our tests the cohesive energies of 22 transition metals missed by 0.4 eV per atom on average, and a compound carries its elements' errors in proportion.", "A label such as F1 counts that element's sites, in the structure's order.", "Our list of phases has no other structure of this formula, so none was compared.", "Its gap is called direct or indirect in the zone of the magnetic cell, which is twice as large as the crystal's primitive cell and folds its bands.", "The calculation leaves out spin–orbit coupling, which is strong on Ru, and can change or remove the moments, and with them the order and any gap.", "r²SCAN can choose the wrong magnetic order, or give one to a crystal that really has none."], "caution": "Some of these results are doubtful; see the notes after them.", "structure": {"cell": {"a": 4.287, "b": 7.45, "c": 5.586, "beta": 95.43}, "sites": [["Ag", "2i", 0, 0.2512, 0], ["Sr", "1g", 0.5, 0, 0.5], ["Ru", "1h", 0.5, 0.5, 0.5], ["F", "2m", -0.003, 0, 0.2575], ["F", "2n", 0.1254, 0.5, 0.2922], ["F", "4o", 0.3946, 0.2997, 0.7064]], "relaxed_in": "r²SCAN", "before_relaxation": {"source": "a calculated one from the Alexandria database", "space_group": "P2/m", "cell": {"a": 4.437, "b": 7.488, "c": 5.704, "beta": 94.01}, "sites": [["Ag", "2i", 0, 0.2517, 0], ["Sr", "1g", 0.5, 0, 0.5], ["Ru", "1h", 0.5, 0.5, 0.5], ["F", "2m", 0.0239, 0, 0.2582], ["F", "2n", 0.1384, 0.5, 0.2914], ["F", "4o", 0.3843, 0.298, 0.7028]]}}, "values": {"formation_energy_eV_per_atom": -2.267, "energy_above_hull_meV_per_atom": 45, "cohesive_energy_eV_per_atom": 4.01, "band_gap_eV": 0.78, "gap_is_direct": true, "least_direct_gap_eV": 0.78, "density_g_per_cm3": 5.2, "volume_Å3_per_atom": 14.8, "magnetic_order": "antiferromagnetic", "kind_of_order_is_decided_in_this_method": true, "net_moment_μB_per_formula_unit": 0.0, "dimensions_of_bonding": 3, "is_polar": false, "nearest_neighbours_Å": {"Ru–F": 1.89, "Ag–F": 2.36, "Sr–F": 2.44}, "neighbours": {"Ag": "6 F (2 at 2.36 and 4 at 2.49 Å) [2 more F at 2.96 Å]", "Sr": "8 F (2 at 2.44, 4 at 2.57 and 2 at 2.63 Å)", "Ru": "6 F (2 at 1.89 and 4 at 1.96 Å) [RuF₆ octahedron, angles 81 to 99°]", "F1": "2 Ag at 2.36 Å and 2 Sr at 2.44 and 2.63 Å", "F2": "1 Ru at 1.89 Å and 2 Ag at 2.49 Å", "F3": "1 Ru at 1.96 Å, 1 Ag at 2.49 Å and 1 Sr at 2.57 Å"}, "shortest_distances_of_other_pairs_Å": {"Ag–Ag": 3.71, "Sr–Ru": 3.72, "Ag–Ru": 3.83, "Ag–Sr": 3.84}, "lowest_mixture_of_other_formulas": [{"formula": "Ag2RuF6", "space_group": "P4_2/mnm", "share_of_atoms": 0.75, "formation_energy_eV_per_atom": -1.669, "structure_is_from": "OQMD"}, {"formula": "SrF2", "space_group": "Fm-3m", "share_of_atoms": 0.25, "formation_energy_eV_per_atom": -4.24, "structure_is_from": "the Materials Project"}], "energy_above_that_mixture_meV_per_atom": 45}, "notes_on_the_results": {"notes": ["DFT reaches this structure both by itself and after a learned potential has taken the relaxation's first steps. No distortion of lower symmetry was looked for, except any that an order of spins or orbitals brings, so the crystal may be unstable against one.", "Through its 6 F, Ag shares edges with 2 Ag and 2 Sr, and corners with 2 Sr and 4 Ru. Through its 8 F, Sr shares edges with 4 Ag, 2 Sr and 2 Ru, and corners with 4 Ag. Through its 6 F, Ru shares edges with 2 Sr, and corners with 8 Ag.", "The formation energy is relative to fcc Ag, fcc Sr (ferromagnetic in r²SCAN, unlike the real metal; the moments lower that metal by about 8 meV per Sr atom), hcp Ru and F₂ molecules.", "Without a U, the gap in r²SCAN of a compound with moments on an open d shell can be several times too narrow."]}, "run_times": {"relaxation_and_ground_state": ["The learned potential PET-MAD, first guess at the structure, which DFT may not use (12 atoms): 12 s on 4 vCPUs (Intel Xeon).", "r²SCAN single point, 10 runs (12 atoms): from 15 s (120 k-points, light settings) to 27 s (120 k-points, spin-polarised, light settings) on 4 vCPUs (AMD EPYC), summing to 3.4 min.", "r²SCAN single point, 12 runs (spin-polarised): from 12 s (12 atoms, 210 k-points) to 31 s (24 atoms, 120 k-points) on 16 vCPUs (AMD EPYC), summing to 3.4 min.", "r²SCAN relaxation, 2 runs (12 atoms, spin-polarised): 12 s (48 k-points, 6 steps) and 17 s (120 k-points, 7 steps) on 16 vCPUs (AMD EPYC).", "r²SCAN single point with band energies, 2 runs (24 atoms, 120 k-points, spin-polarised): 56 s (bands at 57 k-points) and 69 s (bands at 120 k-points) on 16 vCPUs (AMD EPYC).", "Together these used 1.8 vCPU-hours."]}}